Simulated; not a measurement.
{"formula": "LiCaIrH6", "space_group": "F-43m", "property": "spin–orbit splittings at the band edges", "method": {"name": "r²SCAN with spin–orbit coupling", "program": "dft", "known_error": "In our tests on 11 semiconductors with no atom heavier than tellurium, r²SCAN's split-off energies were typically 5% under the measured ones (in Carrier and Wei, arXiv:cond-mat/0403409), while its gaps are usually too narrow, and its spin splittings have had only one test against measurement (Sakano et al., arXiv:1205.3005)."}, "notes": ["The bands, and so the gap, were made self-consistent with spin–orbit coupling, with no atom moved.", "Coordinates of k are in the reciprocal axes of the conventional cell.", "The remaining notes are on the crystal's structure and ground state.", "The gap in r²SCAN is typically 20 to 30% too narrow, by our tests.", "With spin–orbit coupling a gap in r²SCAN is usually too narrow, so it needn't be nearer the real one than the gap without."], "structure": {"cell": {"a": 7.002}, "sites": [["Li", "4a", 0, 0, 0], ["Ca", "4b", 0.5, 0.5, 0.5], ["Ir", "4c", 0.25, 0.25, 0.25], ["H", "24g", 0.0125, 0.25, 0.25]], "relaxed_in": "r²SCAN", "starting_structure": "a calculated one, made by putting other elements into a structure from the Materials Project or the Crystallography Open Database and relaxing it with the learned potential PET-OMat"}, "values": {"r²SCAN_gap_without_the_coupling_eV": 3.89, "r²SCAN_gap_with_the_coupling_eV": 3.6, "valence_top_at": "near k = (0.75, 0.58, 0)", "conduction_bottom_at": "X", "valence_spin_splitting_meV": 39, "conduction_spin_splitting_meV": 0, "conduction_spin_splitting_coefficient_α_eV_Å": 0.14}, "ground_state": {"method": "r²SCAN", "program": "dft", "energy_above_hull_meV_per_atom": 0, "magnetic_order": "none"}, "notes_on_the_results": {"notes": ["Without the coupling, neither edge is a threefold level that lies clear of the other bands, so no split-off energy is given.", "Spins at the valence edge: the band's two branches lie 39 meV apart. The edge is a valley away from the k-points at which time reversal makes them meet, so it has no linear coefficient.", "Spins at the conduction edge: the band's two branches lie within 1 meV of each other. Near X they part by 2αk, with a linear coefficient α of 0.14 eV Å across [1 0 0] and next to nothing along it. The spins turn the opposite way to k as k goes round the point, in Dresselhaus's pattern. Their component along any one axis makes up at most 50% of their squared length, with each direction of k weighted by its splitting squared. The points that are equivalent to it, or nearly, have other axes, and over them all the share is 33%. Rashba's pattern makes up 0% of the spins' squared length, with the same weights."]}, "run_times": {"this_property": ["r²SCAN+SOC single point with band energies (9 atoms, 5×5×5 k-mesh, with a search for the band edges over many further k-points): 6 s on 16 vCPUs (AMD EPYC)."]}}